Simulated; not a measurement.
{"material": "Ti₂Ga on BeTe(110)", "family": "metallic compounds on III–V and II–VI semiconductors", "design": {"semiconductor": "BeTe", "face": "(110)", "contact": "Ti2Ga"}, "name": "Ti₂Ga on BeTe(110)", "semiconductor": "BeTe", "semiconductor_face": "(110)", "contact": "Ti2Ga", "contact_structure": "relaxed from COD 1522382", "contact_space_group": "P6_3/mmc", "spin": "none, so any magnetic order is left out", "terminating_element": null, "segregated_element": null, "method": "Periodic cells of alternating semiconductor and contact, each with two interfaces and its own orientation of the contact, which takes the strain. The learned potential PET-MAD chose each cell's endings and arrangement. Our DFT code then relaxed all but the semiconductor's middle in r²SCAN (PAW, 480 eV). A barrier joins r²SCAN's Fermi level to the bulk's HSE06 band edges through the electrostatic potential in that middle, with spin–orbit coupling in the valence edge. It and the interface energy are means of the cell's two interfaces. The interface energy is against the bulk semiconductor and the strained contact, whose strain energy is the learned potential's, at the chemical potentials given, which are in the middle of any range that is left free, and against the pure element for any added atoms. That with no reservoir has each cell at the potentials that favour it least, of those that the two crystals allow. A relaxation has settled once its forces are under 0.12 eV/Å and the next step promises under 0.03 eV, or once they are under 0.35 eV/Å and two steps have gained under 0.03 eV.", "check_against_measurements": {"summary": "This method failed its comparison with measurements on such contacts. Against 47 published barriers of cleanly laid contacts on III–V crystals, nearly all pure metals and two on an antimony-covered face, it was 0.30 eV off (root mean square), and 0.19 eV too low on average. The difference between two contacts on one crystal was 0.22 eV off, which is worse than the 0.17 eV of predicting none, though the difference between two semiconductors under one metal did beat that. These compounds, the ordered alloys and interface energies are unchecked. So these values are this method's, and aren't known to be a real contact's.", "properties": {}}, "notes": ["every interface is clean and at 0 K; the search lets the outer 3 to 4 Å of each crystal mix, which for a reactive metal can take up most or all of the contact, as that may be only 11 Å thick", "the search is short and can miss the lowest arrangement, and the barriers have no image lowering or band bending", "the k-mesh is shifted to leave out the zone's centre, so states at a band's very edge aren't sampled; a negative barrier means that the Fermi level lies in the band, and its size is rough", "VASP supplied the band edges' small steps from the k-mesh to the true extrema, and the spin–orbit shift", "the comparison with measurements above has no II–VI crystal; in a separate one, electron barriers on ZnS, ZnTe and CdTe were nearly 0.4 eV too low"], "caution": "Some of these results are doubtful; see the notes after them.", "electron_barrier_eV": 1.29, "hole_barrier_eV": 1.12, "hse06_band_gap_eV": 2.41, "interface_energy_J_per_m2": 0.64, "interface_energy_with_no_reservoir_J_per_m2": 1.11, "values_are": "means over the cells", "cells_without_a_result": 0, "barrier_standard_error_eV": 0.2, "barrier_standard_error_is": "from these cells' scatter", "chemical_potentials_against_the_elements_eV": {"Be": -0.47, "Te": -0.47, "Ti": -0.35, "Ga": -0.69}, "cells": [{"contact_face": "(10-11)", "contact_strains_percent": [2.7, -2.5], "area_angstrom2": 90.6, "formula": "Be47Ga24Te54Ti56", "electron_barrier_eV": 1.09, "hole_barrier_eV": 1.32, "interface_energy_J_per_m2": 0.6, "rough_electron_barriers_at_the_semiconductors_upper_and_lower_faces_from_the_field_in_its_middle_eV": [0.93, 1.25], "k_mesh": [4, 2, 1], "largest_force_eV_per_angstrom": 0.059, "relaxation_settled": true, "thickest_mixed_layer_angstrom": 1.3, "contact_atoms": 80, "contact_atoms_over_3.6_angstrom_from_the_semiconductors": 50, "structure_from_the_learned_potential": {"lattice_angstrom": [[4.002, 5.66, 0.0], [-12.007, 5.66, 0.0], [-1.401, 3.605, 41.418]], "species": ["Ti", "Ti", "Ti", "Ga", "Ga", "Ga", "Ti", "Ti", "Ti", "Ga", "Ga", "Ga", "Be", "Ti", "Ti", "Ti", "Ti", "Ti", "Ti", "Ti", "Ti", "Te", "Te", "Te", "Te", "Te", "Te", "Te", "Be", "Te", "Be", "Be", "Be", "Be", "Be", "Be", "Be", "Te", "Te", "Te", "Te", "Te", "Te", "Te", "Te", "Be", "Be", "Be", "Be", "Te", "Te", "Te", "Te", "Be", "Be", "Be", "Be", "Te", "Te", "Te", "Te", "Be", "Be", "Be", "Be", "Te", "Te", "Te", "Te", "Be", "Be", "Be", "Be", "Te", "Te", "Te", "Te", "Be", "Be", "Be", "Be", "Te", "Te", "Te", "Te", "Be", "Be", "Be", "Be", "Te", "Te", "Te", "Te", "Be", "Be", "Be", "Be", "Te", "Te", "Te", "Te", "Be", "Be", "Be", "Be", "Be", "Be", "Be", "Be", "Te", "Te", "Te", "Te", "Be", "Te", "Te", "Te", "Te", "Te", "Te", "Be", "Ti", "Ti", "Ti", "Ti", "Ti", "Ti", "Ti", "Ti", "Ti", "Ga", "Ga", "Ga", "Ti", "Ti", "Ti", "Ga", "Ga", "Ga", "Ti", "Ti", "Ti", "Ti", "Ti", "Ti", "Ti", "Ti", "Ti", "Ga", "Ga", "Ga", "Ti", "Ti", "Ti", "Ga", "Ga", "Ga", "Ti", "Ti", "Ti", "Ti", "Ti", "Ti", "Ti", "Ti", "Ti", "Ga", "Ga", "Ga", "Ti", "Ti", "Ti", "Ga", "Ga", "Ga", "Ti", "Ti", "Ti", "Ti", "Ti", "Ti"], "cartesian_positions_angstrom": [[-7.785, 9.41, -16.309], [-5.117, 5.641, -16.12], [-2.474, 1.896, -16.089], [-7.085, 7.081, -15.109], [-4.472, 3.317, -15.034], [2.293, 5.236, -15.064], [-9.948, 7.835, -14.972], [-0.436, 6.117, -14.901], [-7.253, 4.206, -14.822], [-9.976, 5.049, -14.695], [-0.614, 3.001, -14.552], [-3.558, 7.066, -14.481], [-8.114, 9.326, -13.991], [-2.565, 4.715, -13.826], [0.19, 0.707, -13.45], [-5.701, 8.475, -13.289], [-5.538, 5.588, -13.271], [-2.669, 1.804, -13.128], [1.502, 3.731, -12.992], [-8.533, 6.918, -12.871], [-1.741, 8.021, -12.777], [-0.455, 5.455, -12.19], [-7.747, 4.264, -11.976], [-7.951, 9.655, -11.714], [-3.871, 4.017, -11.611], [-10.067, 7.058, -10.224], [-5.898, 7.059, -10.209], [-1.913, 1.41, -10.114], [-7.95, 5.757, -9.986], [-2.099, 7.192, -9.875], [-8.002, 11.299, -9.843], [-0.042, 5.918, -9.764], [-3.958, 5.641, -9.772], [-5.968, 8.455, -8.056], [-10.005, 8.458, -8.055], [-1.975, 2.81, -8.034], [-2.057, 8.57, -7.913], [-8.044, 4.304, -8.019], [0.016, 4.23, -8.035], [-7.988, 9.825, -7.965], [-3.996, 4.19, -7.891], [-6.004, 7.075, -6.004], [-2.001, 7.075, -6.004], [-10.006, 7.075, -6.004], [-2.001, 1.415, -6.004], [-8.005, 5.66, -6.004], [-4.002, 5.66, -6.004], [0.0, 0.0, -6.004], [0.0, 5.66, -6.004], [-8.005, 4.245, -4.002], [-4.002, 4.245, -4.002], [-8.005, 9.905, -4.002], [0.0, 4.245, -4.002], [-6.004, 8.49, -4.002], [-6.004, 2.83, -4.002], [2.001, 2.83, -4.002], [-2.001, 2.83, -4.002], [-6.004, 7.075, -2.001], [-2.001, 7.075, -2.001], [-10.006, 7.075, -2.001], [-2.001, 1.415, -2.001], [-8.005, 5.66, -2.001], [-4.002, 5.66, -2.001], [0.0, 0.0, -2.001], [0.0, 5.66, -2.001], [-8.005, 4.245, 0.0], [-4.002, 4.245, 0.0], [-8.005, 9.905, 0.0], [0.0, 4.245, 0.0], [-6.004, 8.49, 0.0], [-6.004, 2.83, 0.0], [2.001, 2.83, 0.0], [-2.001, 2.83, 0.0], [-6.004, 7.075, 2.001], [-2.001, 7.075, 2.001], [-10.006, 7.075, 2.001], [-2.001, 1.415, 2.001], [-8.005, 5.66, 2.001], [-4.002, 5.66, 2.001], [0.0, 0.0, 2.001], [0.0, 5.66, 2.001], [-8.005, 4.245, 4.002], [-4.002, 4.245, 4.002], [-8.005, 9.905, 4.002], [0.0, 4.245, 4.002], [-6.004, 8.49, 4.002], [-6.004, 2.83, 4.002], [2.001, 2.83, 4.002], [-2.001, 2.83, 4.002], [-6.004, 7.075, 6.004], [-2.001, 7.075, 6.004], [-10.006, 7.075, 6.004], [-2.001, 1.415, 6.004], [-8.005, 5.66, 6.004], [-4.002, 5.66, 6.004], [0.0, 0.0, 6.004], [0.0, 5.66, 6.004], [-8.01, 4.22, 7.996], [-3.993, 4.229, 7.998], [-8.006, 9.864, 8.008], [-0.014, 4.222, 8.011], [-1.989, 8.478, 8.013], [-10.027, 8.51, 8.029], [-2.009, 2.791, 8.049], [-6.002, 8.433, 8.068], [-3.981, 6.044, 9.512], [-0.018, 6.05, 9.507], [-7.931, 5.985, 9.551], [-0.093, 0.289, 9.584], [-1.992, 7.2, 10.087], [-10.028, 7.056, 10.106], [-2.026, 1.493, 10.158], [-5.978, 7.146, 10.177], [-9.873, 7.63, 12.604], [-8.18, 9.353, 12.849], [-9.086, 5.284, 13.393], [-0.026, 2.562, 13.499], [-2.62, 6.355, 13.645], [-5.555, 4.232, 14.064], [1.05, 6.136, 14.061], [-8.494, 7.623, 14.437], [2.009, 3.829, 15.051], [-0.766, 7.633, 15.26], [-7.246, 5.82, 15.365], [-6.682, 9.235, 15.343], [-1.015, 4.627, 15.442], [-3.67, 8.454, 15.478], [-10.47, 6.563, 15.489], [-1.201, 1.723, 15.781], [-3.865, 5.549, 15.84], [-8.385, 10.71, 16.786], [-3.056, 3.229, 16.832], [-5.703, 7.179, 16.839], [-8.555, 7.81, 16.942], [0.753, 5.893, 17.022], [-5.918, 3.989, 17.044], [0.653, 3.007, 17.236], [-8.776, 4.837, 17.235], [-2.046, 6.742, 17.359], [-1.287, 4.429, 18.355], [-10.649, 6.359, 18.354], [-3.93, 8.245, 18.413], [-1.447, 1.494, 18.618], [-4.123, 5.3, 18.681], [-6.804, 9.086, 18.6], [2.384, 4.226, 18.896], [-4.298, 2.337, 18.916], [-6.956, 6.1, 18.85], [0.476, 5.706, 19.925], [-6.194, 3.835, 19.965], [-8.843, 7.59, 19.916], [-2.352, 6.538, 20.231], [-9.031, 4.663, 20.205], [0.33, 2.766, 20.182], [-7.835, 11.143, 20.484], [-2.518, 3.592, 20.491], [-5.203, 7.372, 20.498], [-1.755, 1.294, 21.507], [-4.429, 5.075, 21.541], [-7.104, 8.849, 21.542], [-0.595, 7.802, 21.814], [-7.25, 5.903, 21.814], [2.092, 4.013, 21.76], [-0.755, 4.851, 22.044], [-3.421, 8.616, 22.081], [-10.058, 6.738, 22.066], [-2.667, 6.311, 23.132], [-5.337, 10.096, 23.125], [0.031, 2.56, 23.037], [-5.518, 7.131, 23.418], [-8.135, 10.944, 23.39], [-2.833, 3.381, 23.409], [1.0, 6.118, 23.606], [-5.647, 4.232, 23.676], [-8.286, 7.958, 23.691], [-0.898, 7.579, 24.725], [-7.604, 5.649, 24.778], [1.8, 3.822, 24.604], [-3.719, 8.387, 24.904], [-10.395, 6.566, 25.041], [-1.049, 4.599, 24.936]]}, "structure_relaxed_in_r2scan": {"lattice_angstrom": [[4.002, 5.66, 0.0], [-12.007, 5.66, 0.0], [-1.394, 3.652, 41.446]], "species": ["Ti", "Ti", "Ti", "Ga", "Ga", "Ga", "Ti", "Ti", "Ti", "Ga", "Ga", "Ga", "Be", "Ti", "Ti", "Ti", "Ti", "Ti", "Ti", "Ti", "Ti", "Te", "Te", "Te", "Te", "Te", "Te", "Te", "Be", "Te", "Be", "Be", "Be", "Be", "Be", "Be", "Be", "Te", "Te", "Te", "Te", "Te", "Te", "Te", "Te", "Be", "Be", "Be", "Be", "Te", "Te", "Te", "Te", "Be", "Be", "Be", "Be", "Te", "Te", "Te", "Te", "Be", "Be", "Be", "Be", "Te", "Te", "Te", "Te", "Be", "Be", "Be", "Be", "Te", "Te", "Te", "Te", "Be", "Be", "Be", "Be", "Te", "Te", "Te", "Te", "Be", "Be", "Be", "Be", "Te", "Te", "Te", "Te", "Be", "Be", "Be", "Be", "Te", "Te", "Te", "Te", "Be", "Be", "Be", "Be", "Be", "Be", "Be", "Be", "Te", "Te", "Te", "Te", "Be", "Te", "Te", "Te", "Te", "Te", "Te", "Be", "Ti", "Ti", "Ti", "Ti", "Ti", "Ti", "Ti", "Ti", "Ti", "Ga", "Ga", "Ga", "Ti", "Ti", "Ti", "Ga", "Ga", "Ga", "Ti", "Ti", "Ti", "Ti", "Ti", "Ti", "Ti", "Ti", "Ti", "Ga", "Ga", "Ga", "Ti", "Ti", "Ti", "Ga", "Ga", "Ga", "Ti", "Ti", "Ti", "Ti", "Ti", "Ti", "Ti", "Ti", "Ti", "Ga", "Ga", "Ga", "Ti", "Ti", "Ti", "Ga", "Ga", "Ga", "Ti", "Ti", "Ti", "Ti", "Ti", "Ti"], "cartesian_positions_angstrom": [[-7.782, 9.42, -16.364], [-5.146, 5.627, -16.118], [-2.512, 1.847, -16.154], [-7.108, 7.108, -15.133], [-4.485, 3.289, -15.051], [2.295, 5.207, -15.136], [-9.928, 7.849, -15.018], [-0.456, 6.062, -14.996], [-7.263, 4.194, -14.858], [-9.975, 5.036, -14.732], [-0.627, 3.01, -14.629], [-3.558, 7.089, -14.505], [-8.121, 9.254, -14.034], [-2.584, 4.735, -13.852], [0.15, 0.698, -13.561], [-5.692, 8.452, -13.305], [-5.543, 5.587, -13.294], [-2.682, 1.835, -13.221], [1.457, 3.729, -13.078], [-8.548, 6.909, -12.852], [-1.77, 8.033, -12.76], [-0.438, 5.52, -12.237], [-7.747, 4.259, -11.992], [-8.032, 9.69, -11.749], [-3.859, 4.018, -11.628], [-10.053, 7.05, -10.161], [-5.908, 7.062, -10.186], [-1.914, 1.421, -10.078], [-7.95, 5.743, -9.986], [-2.092, 7.181, -9.862], [-8.001, 11.317, -9.838], [-0.029, 5.923, -9.784], [-3.957, 5.636, -9.794], [-5.964, 8.458, -8.071], [-10.0, 8.462, -8.064], [-1.97, 2.818, -8.035], [-2.05, 8.565, -7.923], [-8.028, 4.3, -8.006], [0.018, 4.241, -8.03], [-7.986, 9.841, -7.961], [-3.993, 4.205, -7.89], [-6.004, 7.075, -6.004], [-2.001, 7.075, -6.004], [-10.006, 7.075, -6.004], [-2.001, 1.415, -6.004], [-8.005, 5.66, -6.004], [-4.002, 5.66, -6.004], [0.0, 0.0, -6.004], [0.0, 5.66, -6.004], [-8.005, 4.245, -4.002], [-4.002, 4.245, -4.002], [-8.005, 9.905, -4.002], [0.0, 4.245, -4.002], [-6.004, 8.49, -4.002], [-6.004, 2.83, -4.002], [2.001, 2.83, -4.002], [-2.001, 2.83, -4.002], [-6.004, 7.075, -2.001], [-2.001, 7.075, -2.001], [-10.006, 7.075, -2.001], [-2.001, 1.415, -2.001], [-8.005, 5.66, -2.001], [-4.002, 5.66, -2.001], [0.0, 0.0, -2.001], [0.0, 5.66, -2.001], [-8.005, 4.245, 0.0], [-4.002, 4.245, 0.0], [-8.005, 9.905, 0.0], [0.0, 4.245, 0.0], [-6.004, 8.49, 0.0], [-6.004, 2.83, 0.0], [2.001, 2.83, 0.0], [-2.001, 2.83, 0.0], [-6.004, 7.075, 2.001], [-2.001, 7.075, 2.001], [-10.006, 7.075, 2.001], [-2.001, 1.415, 2.001], [-8.005, 5.66, 2.001], [-4.002, 5.66, 2.001], [0.0, 0.0, 2.001], [0.0, 5.66, 2.001], [-8.005, 4.245, 4.002], [-4.002, 4.245, 4.002], [-8.005, 9.905, 4.002], [0.0, 4.245, 4.002], [-6.004, 8.49, 4.002], [-6.004, 2.83, 4.002], [2.001, 2.83, 4.002], [-2.001, 2.83, 4.002], [-6.004, 7.075, 6.004], [-2.001, 7.075, 6.004], [-10.006, 7.075, 6.004], [-2.001, 1.415, 6.004], [-8.005, 5.66, 6.004], [-4.002, 5.66, 6.004], [0.0, 0.0, 6.004], [0.0, 5.66, 6.004], [-8.01, 4.219, 7.993], [-3.996, 4.223, 7.986], [-8.012, 9.861, 7.996], [-0.011, 4.218, 7.996], [-1.996, 8.476, 8.015], [-10.023, 8.476, 8.043], [-2.007, 2.793, 8.045], [-6.004, 8.44, 8.068], [-3.991, 6.029, 9.522], [-0.019, 6.039, 9.513], [-7.976, 5.982, 9.581], [-0.062, 0.285, 9.595], [-2.0, 7.194, 10.08], [-10.037, 7.088, 10.112], [-2.025, 1.491, 10.131], [-5.988, 7.137, 10.16], [-9.915, 7.624, 12.923], [-8.162, 9.295, 12.843], [-9.15, 5.256, 13.417], [-0.107, 2.571, 13.53], [-2.623, 6.336, 13.696], [-5.577, 4.218, 14.033], [1.034, 6.116, 14.044], [-8.447, 7.675, 14.528], [2.005, 3.828, 15.064], [-0.72, 7.671, 15.273], [-7.287, 5.753, 15.367], [-6.626, 9.272, 15.34], [-1.009, 4.624, 15.47], [-3.658, 8.459, 15.495], [-10.471, 6.63, 15.518], [-1.236, 1.688, 15.82], [-3.901, 5.508, 15.864], [-8.373, 10.68, 16.778], [-3.05, 3.233, 16.854], [-5.734, 7.163, 16.817], [-8.555, 7.8, 16.991], [0.764, 5.894, 16.994], [-5.894, 3.977, 17.032], [0.659, 3.013, 17.263], [-8.797, 4.831, 17.248], [-2.039, 6.75, 17.358], [-1.269, 4.45, 18.353], [-10.646, 6.357, 18.341], [-3.93, 8.255, 18.396], [-1.428, 1.514, 18.634], [-4.107, 5.314, 18.693], [-6.788, 9.072, 18.618], [2.395, 4.245, 18.911], [-4.297, 2.357, 18.922], [-6.956, 6.107, 18.854], [0.482, 5.724, 19.925], [-6.21, 3.842, 19.963], [-8.847, 7.589, 19.918], [-2.374, 6.546, 20.221], [-9.043, 4.671, 20.194], [0.337, 2.772, 20.169], [-7.821, 11.159, 20.491], [-2.51, 3.612, 20.484], [-5.199, 7.38, 20.494], [-1.75, 1.31, 21.491], [-4.436, 5.08, 21.528], [-7.1, 8.853, 21.529], [-0.598, 7.814, 21.794], [-7.26, 5.923, 21.817], [2.103, 4.03, 21.756], [-0.748, 4.878, 22.038], [-3.43, 8.638, 22.087], [-10.046, 6.756, 22.075], [-2.673, 6.324, 23.112], [-5.356, 10.104, 23.126], [0.037, 2.587, 23.012], [-5.514, 7.154, 23.428], [-8.123, 10.957, 23.399], [-2.831, 3.418, 23.388], [1.017, 6.146, 23.598], [-5.664, 4.255, 23.648], [-8.275, 7.99, 23.68], [-0.883, 7.603, 24.668], [-7.619, 5.67, 24.759], [1.808, 3.846, 24.585], [-3.698, 8.39, 24.899], [-10.373, 6.587, 24.994], [-1.041, 4.633, 24.909]]}}, {"contact_face": "(0001)", "contact_strains_percent": [2.7, 0.6], "area_angstrom2": 90.6, "formula": "Be45Ga24Te53Ti50", "electron_barrier_eV": 1.5, "hole_barrier_eV": 0.91, "interface_energy_J_per_m2": 0.69, "rough_electron_barriers_at_the_semiconductors_upper_and_lower_faces_from_the_field_in_its_middle_eV": [1.24, 1.75], "k_mesh": [4, 2, 1], "largest_force_eV_per_angstrom": 0.08, "relaxation_settled": true, "thickest_mixed_layer_angstrom": 1.4, "contact_atoms": 74, "contact_atoms_over_3.6_angstrom_from_the_semiconductors": 46, "structure_from_the_learned_potential": {"lattice_angstrom": [[-8.005, 0.0, 0.0], [-4.002, -11.32, 0.0], [1.995, -0.521, 39.027]], "species": ["Ga", "Ga", "Ti", "Ga", "Ga", "Ti", "Ga", "Ti", "Ti", "Ti", "Ti", "Ti", "Ti", "Ti", "Ti", "Ga", "Ga", "Ti", "Ti", "Ga", "Ga", "Ti", "Ti", "Te", "Ti", "Te", "Te", "Te", "Te", "Te", "Te", "Te", "Te", "Be", "Be", "Be", "Be", "Be", "Be", "Be", "Be", "Te", "Te", "Te", "Te", "Te", "Te", "Te", "Te", "Be", "Be", "Be", "Be", "Te", "Te", "Te", "Te", "Be", "Be", "Be", "Be", "Te", "Te", "Te", "Te", "Be", "Be", "Be", "Be", "Te", "Te", "Te", "Te", "Be", "Be", "Be", "Be", "Te", "Te", "Te", "Te", "Be", "Be", "Be", "Be", "Te", "Te", "Te", "Te", "Be", "Be", "Be", "Be", "Te", "Te", "Te", "Te", "Be", "Be", "Be", "Be", "Te", "Te", "Te", "Te", "Be", "Be", "Be", "Be", "Be", "Be", "Be", "Be", "Te", "Te", "Te", "Te", "Te", "Te", "Te", "Te", "Be", "Ti", "Ti", "Ti", "Ti", "Ti", "Ga", "Ga", "Ga", "Ga", "Ti", "Ti", "Ga", "Ti", "Ti", "Ti", "Ti", "Ti", "Ti", "Ti", "Ti", "Ga", "Ga", "Ga", "Ga", "Ga", "Ti", "Ti", "Ti", "Ti", "Ti", "Ti", "Ti", "Ti", "Ti", "Ti", "Ti", "Ti", "Ti", "Ti", "Ti", "Ga", "Ga", "Ga", "Ga", "Ga", "Ti", "Ti", "Ti", "Ti", "Ti"], "cartesian_positions_angstrom": [[-6.232, -7.06, -16.563], [-2.254, -0.224, -16.561], [-4.91, -4.778, -16.588], [-10.225, -9.311, -16.487], [-2.214, -4.76, -16.551], [-4.902, -0.303, -16.572], [-6.273, -2.515, -16.532], [-8.889, -7.038, -16.555], [-8.906, -2.46, -16.533], [-4.849, -9.304, -16.446], [-7.568, -4.784, -15.19], [-3.554, -2.531, -15.146], [-7.565, -9.333, -15.136], [-3.533, -6.998, -15.116], [-7.568, -0.208, -15.111], [-4.97, -0.032, -14.03], [-8.908, -7.095, -14.015], [-2.232, -0.496, -13.935], [-6.23, -7.024, -13.926], [-9.043, -2.948, -13.97], [-5.218, -9.47, -13.843], [-10.401, -9.205, -13.783], [-6.334, -2.39, -13.831], [-4.896, -4.667, -13.793], [-7.711, -9.609, -12.318], [-4.029, -7.67, -12.283], [-8.076, -1.015, -12.273], [-4.004, -1.382, -12.002], [-7.771, -6.943, -11.68], [-2.021, -4.146, -10.13], [-9.92, -9.893, -10.163], [-6.018, -4.118, -10.063], [-6.006, -9.925, -10.006], [-7.959, 0.053, -9.997], [-3.999, -0.001, -9.852], [-8.021, -5.452, -9.773], [-4.017, -5.312, -9.609], [-1.993, -2.863, -8.052], [-9.98, -8.5, -8.056], [-6.008, -2.838, -8.012], [-6.033, -8.488, -8.004], [-7.995, -1.404, -8.041], [-4.001, -7.103, -8.023], [-8.013, -7.073, -7.972], [-3.997, -1.454, -7.951], [-10.006, -9.905, -6.004], [-6.004, -9.905, -6.004], [-6.004, -4.245, -6.004], [-2.001, -4.245, -6.004], [-8.005, -5.66, -6.004], [-4.002, -5.66, -6.004], [-4.002, 0.0, -6.004], [-8.005, 0.0, -6.004], [-8.005, -7.075, -4.002], [-4.002, -7.075, -4.002], [-4.002, -1.415, -4.002], [-8.005, -1.415, -4.002], [-6.004, -2.83, -4.002], [-2.001, -2.83, -4.002], [-6.004, -8.49, -4.002], [-10.006, -8.49, -4.002], [-6.004, -4.245, -2.001], [-2.001, -4.245, -2.001], [-6.004, -9.905, -2.001], [-10.006, -9.905, -2.001], [-4.002, 0.0, -2.001], [-8.005, 0.0, -2.001], [-4.002, -5.66, -2.001], [-8.005, -5.66, -2.001], [-4.002, -1.415, 0.0], [-8.005, -1.415, 0.0], [-4.002, -7.075, 0.0], [-8.005, -7.075, 0.0], [-6.004, -8.49, 0.0], [-10.006, -8.49, 0.0], [-2.001, -2.83, 0.0], [-6.004, -2.83, 0.0], [-6.004, -9.905, 2.001], [-10.006, -9.905, 2.001], [-2.001, -4.245, 2.001], [-6.004, -4.245, 2.001], [-4.002, -5.66, 2.001], [-8.005, -5.66, 2.001], [0.0, 0.0, 2.001], [-4.002, 0.0, 2.001], [-4.002, -7.075, 4.002], [-8.005, -7.075, 4.002], [-8.005, -1.415, 4.002], [-4.002, -1.415, 4.002], [-2.001, -2.83, 4.002], [-6.004, -2.83, 4.002], [-10.006, -8.49, 4.002], [-6.004, -8.49, 4.002], [-2.001, -4.245, 6.004], [-6.004, -4.245, 6.004], [-10.006, -9.905, 6.004], [-6.004, -9.905, 6.004], [0.0, 0.0, 6.004], [-4.002, 0.0, 6.004], [-8.005, -5.66, 6.004], [-4.002, -5.66, 6.004], [-8.004, -7.123, 7.933], [-4.011, -1.421, 7.977], [-3.986, -7.139, 7.99], [-8.019, -1.37, 8.018], [-6.001, -2.799, 7.995], [-6.02, -8.498, 8.011], [-9.981, -8.519, 8.01], [-2.005, -2.826, 8.024], [-7.964, -5.516, 9.683], [-3.956, -5.613, 9.865], [-4.071, -11.133, 9.928], [-4.068, -0.113, 10.001], [-5.945, -4.229, 9.987], [-1.943, -4.228, 10.036], [-6.183, -9.898, 10.119], [-9.968, -9.86, 10.23], [-4.081, -7.287, 11.786], [-7.876, -6.623, 11.799], [-3.904, -1.905, 11.809], [-7.926, -1.193, 11.855], [-7.418, -9.206, 12.317], [-5.562, -0.044, 12.887], [-9.724, -8.236, 12.882], [-4.974, -9.825, 12.9], [-1.652, -3.152, 12.869], [-5.666, -5.169, 12.912], [-2.774, -0.665, 14.275], [-2.968, -5.105, 14.258], [-7.005, -3.231, 14.298], [-6.703, -7.684, 14.34], [-8.357, -5.48, 14.357], [-4.374, -2.88, 14.381], [-10.868, -9.832, 14.565], [-4.1, -7.473, 14.543], [-8.149, -0.824, 14.552], [-8.172, -9.796, 14.589], [-5.608, -5.323, 15.574], [-1.612, -3.012, 15.57], [-5.454, -9.829, 15.682], [-5.551, -0.732, 15.72], [-9.559, -7.588, 15.749], [-4.264, -3.029, 17.048], [-8.252, -0.765, 17.156], [-8.245, -9.83, 17.21], [-4.24, -7.563, 17.154], [-8.261, -5.3, 17.024], [-6.916, -3.024, 17.005], [-2.897, -0.766, 17.009], [-10.891, -9.826, 17.199], [-6.897, -7.574, 17.02], [-2.908, -5.299, 16.996], [-5.586, -5.286, 18.401], [-1.589, -3.042, 18.395], [-5.561, -0.784, 18.467], [-5.572, -9.828, 18.47], [-9.564, -7.552, 18.465], [-4.244, -3.041, 19.784], [-8.25, -0.781, 19.812], [-8.248, -9.821, 19.868], [-4.24, -7.554, 19.813], [-8.252, -5.291, 19.726], [-6.898, -3.037, 19.751], [-2.895, -0.776, 19.753], [-10.898, -9.826, 19.868], [-6.891, -7.553, 19.759], [-2.892, -5.295, 19.734], [-5.581, -5.288, 21.138], [-1.569, -3.058, 21.143], [-5.572, -0.776, 21.137], [-5.573, -9.829, 21.145], [-9.558, -7.536, 21.178]]}, "structure_relaxed_in_r2scan": {"lattice_angstrom": [[-8.005, 0.0, 0.0], [-4.002, -11.32, 0.0], [1.987, -0.529, 39.06]], "species": ["Ga", "Ga", "Ti", "Ga", "Ga", "Ti", "Ga", "Ti", "Ti", "Ti", "Ti", "Ti", "Ti", "Ti", "Ti", "Ga", "Ga", "Ti", "Ti", "Ga", "Ga", "Ti", "Ti", "Te", "Ti", "Te", "Te", "Te", "Te", "Te", "Te", "Te", "Te", "Be", "Be", "Be", "Be", "Be", "Be", "Be", "Be", "Te", "Te", "Te", "Te", "Te", "Te", "Te", "Te", "Be", "Be", "Be", "Be", "Te", "Te", "Te", "Te", "Be", "Be", "Be", "Be", "Te", "Te", "Te", "Te", "Be", "Be", "Be", "Be", "Te", "Te", "Te", "Te", "Be", "Be", "Be", "Be", "Te", "Te", "Te", "Te", "Be", "Be", "Be", "Be", "Te", "Te", "Te", "Te", "Be", "Be", "Be", "Be", "Te", "Te", "Te", "Te", "Be", "Be", "Be", "Be", "Te", "Te", "Te", "Te", "Be", "Be", "Be", "Be", "Be", "Be", "Be", "Be", "Te", "Te", "Te", "Te", "Te", "Te", "Te", "Te", "Be", "Ti", "Ti", "Ti", "Ti", "Ti", "Ga", "Ga", "Ga", "Ga", "Ti", "Ti", "Ga", "Ti", "Ti", "Ti", "Ti", "Ti", "Ti", "Ti", "Ti", "Ga", "Ga", "Ga", "Ga", "Ga", "Ti", "Ti", "Ti", "Ti", "Ti", "Ti", "Ti", "Ti", "Ti", "Ti", "Ti", "Ti", "Ti", "Ti", "Ti", "Ga", "Ga", "Ga", "Ga", "Ga", "Ti", "Ti", "Ti", "Ti", "Ti"], "cartesian_positions_angstrom": [[-6.202, -7.052, -16.598], [-2.236, -0.21, -16.582], [-4.904, -4.756, -16.601], [-10.206, -9.304, -16.514], [-2.213, -4.765, -16.546], [-4.887, -0.294, -16.579], [-6.278, -2.497, -16.562], [-8.86, -7.033, -16.547], [-8.904, -2.466, -16.51], [-4.826, -9.294, -16.442], [-7.588, -4.771, -15.185], [-3.566, -2.556, -15.18], [-7.561, -9.321, -15.16], [-3.508, -6.975, -15.138], [-7.588, -0.206, -15.102], [-4.998, -0.019, -14.028], [-8.916, -7.052, -14.015], [-2.279, -0.509, -13.966], [-6.231, -7.027, -13.959], [-9.092, -2.958, -13.94], [-5.226, -9.495, -13.809], [-10.406, -9.182, -13.835], [-6.324, -2.363, -13.85], [-4.905, -4.652, -13.808], [-7.708, -9.628, -12.365], [-4.006, -7.656, -12.315], [-8.111, -1.047, -12.293], [-3.998, -1.356, -11.976], [-7.76, -6.974, -11.693], [-2.011, -4.17, -10.116], [-9.939, -9.879, -10.131], [-6.015, -4.135, -10.039], [-6.011, -9.919, -9.994], [-7.971, 0.057, -9.991], [-4.013, 0.027, -9.856], [-8.007, -5.473, -9.772], [-4.012, -5.322, -9.591], [-1.995, -2.858, -8.056], [-9.983, -8.501, -8.052], [-6.003, -2.832, -8.009], [-6.032, -8.493, -8.006], [-7.998, -1.409, -8.032], [-4.006, -7.107, -8.006], [-8.01, -7.078, -7.958], [-3.996, -1.443, -7.961], [-10.006, -9.905, -6.004], [-6.004, -9.905, -6.004], [-6.004, -4.245, -6.004], [-2.001, -4.245, -6.004], [-8.005, -5.66, -6.004], [-4.002, -5.66, -6.004], [-4.002, 0.0, -6.004], [-8.005, 0.0, -6.004], [-8.005, -7.075, -4.002], [-4.002, -7.075, -4.002], [-4.002, -1.415, -4.002], [-8.005, -1.415, -4.002], [-6.004, -2.83, -4.002], [-2.001, -2.83, -4.002], [-6.004, -8.49, -4.002], [-10.006, -8.49, -4.002], [-6.004, -4.245, -2.001], [-2.001, -4.245, -2.001], [-6.004, -9.905, -2.001], [-10.006, -9.905, -2.001], [-4.002, 0.0, -2.001], [-8.005, 0.0, -2.001], [-4.002, -5.66, -2.001], [-8.005, -5.66, -2.001], [-4.002, -1.415, 0.0], [-8.005, -1.415, 0.0], [-4.002, -7.075, 0.0], [-8.005, -7.075, 0.0], [-6.004, -8.49, 0.0], [-10.006, -8.49, 0.0], [-2.001, -2.83, 0.0], [-6.004, -2.83, 0.0], [-6.004, -9.905, 2.001], [-10.006, -9.905, 2.001], [-2.001, -4.245, 2.001], [-6.004, -4.245, 2.001], [-4.002, -5.66, 2.001], [-8.005, -5.66, 2.001], [0.0, 0.0, 2.001], [-4.002, 0.0, 2.001], [-4.002, -7.075, 4.002], [-8.005, -7.075, 4.002], [-8.005, -1.415, 4.002], [-4.002, -1.415, 4.002], [-2.001, -2.83, 4.002], [-6.004, -2.83, 4.002], [-10.006, -8.49, 4.002], [-6.004, -8.49, 4.002], [-2.001, -4.245, 6.004], [-6.004, -4.245, 6.004], [-10.006, -9.905, 6.004], [-6.004, -9.905, 6.004], [0.0, 0.0, 6.004], [-4.002, 0.0, 6.004], [-8.005, -5.66, 6.004], [-4.002, -5.66, 6.004], [-8.008, -7.116, 7.932], [-4.011, -1.417, 7.972], [-3.99, -7.124, 7.98], [-8.017, -1.38, 8.002], [-5.995, -2.8, 7.996], [-6.021, -8.49, 8.019], [-9.985, -8.517, 8.014], [-2.006, -2.827, 8.028], [-7.964, -5.533, 9.7], [-3.977, -5.615, 9.868], [-4.071, -11.167, 9.906], [-4.079, -0.116, 10.006], [-5.965, -4.231, 9.976], [-1.945, -4.242, 10.023], [-6.182, -9.903, 10.124], [-9.989, -9.877, 10.161], [-4.066, -7.267, 11.766], [-7.891, -6.618, 11.825], [-3.961, -1.927, 11.774], [-7.954, -1.193, 11.861], [-7.46, -9.224, 12.356], [-5.56, -0.042, 12.898], [-9.735, -8.269, 12.876], [-4.991, -9.805, 12.897], [-1.673, -3.166, 12.875], [-5.658, -5.191, 12.928], [-2.781, -0.63, 14.316], [-2.982, -5.1, 14.287], [-7.004, -3.22, 14.322], [-6.725, -7.681, 14.362], [-8.367, -5.439, 14.324], [-4.351, -2.868, 14.332], [-10.885, -9.829, 14.582], [-4.079, -7.488, 14.51], [-8.123, -0.793, 14.545], [-8.216, -9.792, 14.608], [-5.6, -5.333, 15.608], [-1.599, -2.974, 15.607], [-5.454, -9.831, 15.725], [-5.524, -0.738, 15.727], [-9.558, -7.567, 15.771], [-4.253, -3.04, 17.039], [-8.236, -0.76, 17.155], [-8.22, -9.83, 17.218], [-4.233, -7.569, 17.141], [-8.253, -5.292, 17.038], [-6.907, -3.019, 17.023], [-2.882, -0.776, 17.051], [-10.874, -9.824, 17.206], [-6.884, -7.564, 17.053], [-2.905, -5.309, 17.003], [-5.569, -5.292, 18.422], [-1.578, -3.022, 18.432], [-5.533, -0.79, 18.479], [-5.549, -9.824, 18.492], [-9.551, -7.548, 18.458], [-4.245, -3.028, 19.779], [-8.233, -0.77, 19.812], [-8.219, -9.818, 19.859], [-4.228, -7.557, 19.795], [-8.245, -5.298, 19.768], [-6.9, -3.038, 19.782], [-2.885, -0.774, 19.78], [-10.876, -9.824, 19.886], [-6.882, -7.546, 19.785], [-2.895, -5.287, 19.751], [-5.575, -5.296, 21.141], [-1.571, -3.05, 21.122], [-5.586, -0.78, 21.162], [-5.537, -9.826, 21.171], [-9.548, -7.536, 21.197]]}}], "notes_on_the_results": {"notes": ["in cells 1 and 2 the two interfaces together are rich in the semiconductor's anions, as the search could choose among a face's endings and add atoms; a real contact with fewer to draw on could have another barrier", "the search could add or remove atoms at the chemical potentials given, as if from a reservoir, and the interface energy includes what that gained; had the two crystals been their only source, with pure elements left over, the same cells would give 1.11 J/m², or less if those elements reacted in turn"]}, "run_times": ["structure search with the learned potential PET-MAD, 3 runs (172 to 187 atoms): 693 to 887 s each on 16 vCPUs (AMD EPYC, Intel Xeon).", "r²SCAN relaxation in our DFT code, 2 runs (172 to 181 atoms): 168 to 265 s each on 16 vCPUs (AMD EPYC).", "r²SCAN single point in our DFT code (181 atoms): 217 s on 60 vCPUs (AMD EPYC).", "r²SCAN single point in our DFT code (172 atoms): 192 s on 16 vCPUs (AMD EPYC)."]}